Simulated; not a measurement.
{"formula": "La", "space_group": "Fm-3m", "property": "phonon-limited electrical resistivity", "method": {"name": "An attempt at harmonic phonons and their coupling to the electrons by linear response in r²SCAN, without spin–orbit coupling", "program": "dft", "known_error": "In our tests, several metals that have been made had an imaginary phonon in PBEsol, and of the 48 that didn't, three had one in r²SCAN."}, "notes": ["The remaining notes are on the crystal's structure and ground state.", "A real form can lie above another if it is made at high pressure or temperature. DFT can also misrank two forms, as r²SCAN puts rutile above anatase, and hcp Co above bcc."], "structure": {"cell": {"a": 5.286}, "sites": [["La", "4a", 0, 0, 0]], "relaxed_in": "r²SCAN", "starting_structure": "a measured one from the Crystallography Open Database"}, "values": {"resistivity_300K_microohm_cm": null}, "ground_state": {"method": "r²SCAN", "program": "dft", "energy_above_hull_meV_per_atom": 12, "magnetic_order": "none"}, "notes_on_the_results": {"notes": ["No value is given. In r²SCAN it has an imaginary harmonic phonon, of 2.4i meV at q = (0.5, 0.5, 0.5) in the reciprocal axes of the cell that is given. The crystal may distort, or be held by its atoms' own motion, or the functional may be wrong. A mode this small can also come from too few k-points. Over the two modes of that frequency, La has 100% of the atoms' mean square displacement. Of the mean square motion between La and its nearest neighbours (La), 17% is along the bonds and the rest across them.", "The remaining notes are on the crystal's structure and ground state.", "Another structure of this formula, a measured one (COD 9008525) in space group P6_3/mmc, lies 11 meV per atom below the crystal."]}, "run_times": {"this_property": ["r²SCAN single point (1 atom, 6×6×6 k-mesh): 5 s on 4 vCPUs (AMD EPYC).", "r²SCAN relaxation, 2 runs (1 atom, 4 steps): 7 s (14×14×14 k-mesh) and 8 s (18×18×18 k-mesh) on 4 vCPUs (AMD EPYC).", "r²SCAN DFPT electron–phonon coupling with its ground state, Boltzmann resistivity and Eliashberg equations, stopped early after an imaginary phonon (1 atom, 12×12×12 k-mesh, 4×4×4 q-mesh): 2.3 min on 16 vCPUs (AMD EPYC).", "Together these used 38 vCPU-minutes."]}}